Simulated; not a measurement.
{"formula": "Nb3O", "space_group": "R-3c", "property": "electric field gradients and quadrupole couplings", "method": {"name": "r²SCAN", "program": "dft", "known_error": "In our tests on 74 crystals, 83 quadrupole couplings of various elements lay typically 10% from the measured ones, and within 25% four times in five, though small ones can be far off."}, "notes": ["The gradients are for atoms at rest. Vzz is the tensor's principal value of largest size. A coupling is the size of eQVzz/h, for the isotope's tabulated quadrupole moment Q (Stone, IAEA, INDC(NDS)-0833, 2021)."], "caution": "Some of these results are doubtful; see the notes after them.", "values": {"sites": {"Nb": {"Vzz_1e21_V_per_m2": 4.0, "asymmetry": 0.15, "Vzz_axis": "at 25° to its shortest bond (to O)", "isotope": "93Nb", "quadrupole_coupling_size_MHz": 31.0, "highest_NQR_line_MHz": 5.16}, "O": {"Vzz_1e21_V_per_m2": 0.01}}}, "structure": {"cell": {"a": 5.242, "c": 15.012}, "sites": [["Nb", "18e", 0.3253, 0, 0.25], ["O", "6b", 0, 0, 0]], "relaxed_in": "r²SCAN", "starting_structure": "a calculated one from the Alexandria database"}, "ground_state": {"method": "r²SCAN", "program": "dft", "energy_above_hull_meV_per_atom": 142, "magnetic_order": "none"}, "notes_on_the_results": {"notes": ["By Löwdin's projections, Nb's d orbitals hold 4.18 electrons, and dxy + dx²−y² − (dxz + dyz)/2 − dz² is +0.40, with z along the axis of Vzz. These counts move charge from anions to cations, so they compare only between sites with like neighbours, and to about 0.03 electron. A positive imbalance makes Vzz more positive, but uneven p orbitals, which aren't counted, often outweigh it.", "At O, a coarser mesh of k-points may change the gradient by up to a quarter, or by 0.04 × 10²¹ V/m² where it is small.", "At O the asymmetry comes out as 0.00, and 17O's coupling and highest NQR line as 0.0037 and 0.0011 MHz. Only Vzz is given as a value, and it shows only that the gradient is near zero, since in a metal so small a one may be mostly the k-mesh's noise."]}, "run_times": {"this_property": ["r²SCAN single point with electric field gradients, 2 runs (8 atoms): 6 s (12×12×12 k-mesh) and 11 s (3,584 k-points) on 16 vCPUs (AMD EPYC).", "r²SCAN single point (8 atoms, 800 k-points): 10 s on 4 vCPUs (AMD EPYC).", "Together these used 5.2 vCPU-minutes."]}}